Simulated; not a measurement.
{"formula": "C5H3Br2N", "space_group": "Pnma", "property": "orbital make-up of the electronic states", "method": {"name": "r²SCAN+rVV10, with Löwdin's projections of the states", "program": "our DFT code", "known_error": "In our tests on 61 crystals, our DFT code and VASP agreed within 0.05 eV on a centre and 1 point on a share nine times in ten, but another choice of orbitals often changes a share by 10 to 60% of itself, and typically moves a centre by 0.1 eV, or by 0.3 for an early metal's d and 0.7 for a metal's p."}, "notes": ["Our DFT code projects the states on free atoms' orbitals, made orthogonal by Löwdin's method, and our own script averages over energy, so counts and shares are approximate.", "A shell's centre is the mean energy of the middle 80% of its filled states, over all its element's atoms, and its marks are the means around their 10% and 90% points. Its count includes its share of the bonds, so a formally empty shell has one too.", "Energies are from the valence-band top, and states are counted down to −12 eV. A shell may have gaps between its marks, so its centre is a mean and needn't be a level. Weight in a distant band can pull a mark far out, and the centre too.", "The shares of the highest filled and the lowest empty state are means over any states that are degenerate with them. Those within 0.3 eV can differ, since a flatter band nearby can outweigh that state.", "The rest of the states lies in shells that aren't named, such as most elements' outer s, or in no orbital, as between the atoms.", "These states are calculated without spin–orbit coupling, which would split Br 4p.", "The remaining notes are on the crystal's structure and ground state.", "In a crystal of molecules, the gap in r²SCAN+rVV10 was typically 35 to 45% narrower than by G₀W₀ in our tests."], "caution": "Some of these results are doubtful; see the notes after them.", "values": {"filled_shells": {"C 2p": {"electrons_per_atom": 2.7, "centre_eV": -4.99, "lower_mark_eV": -9.6, "upper_mark_eV": -1.1}, "H 1s": {"electrons_per_atom": 0.7, "centre_eV": -5.96, "lower_mark_eV": -10.2, "upper_mark_eV": -3.2}, "N 2p": {"electrons_per_atom": 3.5, "centre_eV": -3.66, "lower_mark_eV": -9.4, "upper_mark_eV": -0.8}, "Br 4p": {"electrons_per_atom": 5.0, "centre_eV": -2.19, "lower_mark_eV": -5.3, "upper_mark_eV": -0.7}}, "shares_within_0.3_eV_of_the_valence_band_top_percent": {"Br 4p": 52, "C 2p": 45, "N 2p": 2, "the rest": 1}, "shares_within_0.3_eV_of_the_conduction_band_bottom_percent": {"C 2p": 67, "N 2p": 25, "Br 4p": 2, "the rest": 6}, "shares_of_the_highest_filled_state_percent": {"Br 4p": 56, "C 2p": 42, "N 2p": 2}, "shares_of_the_lowest_empty_state_percent": {"C 2p": 65, "N 2p": 24, "Br 4p": 2, "the rest": 8}}, "structure": {"cell": {"a": 6.053, "b": 6.413, "c": 15.757}, "sites": [["C", "4c", 0.0617, 0.25, 0.0064], ["C", "4c", 0.1726, 0.25, 0.9293], ["C", "4c", 0.1861, 0.25, 0.0803], ["C", "4c", 0.4016, 0.25, 0.9272], ["C", "4c", 0.414, 0.25, 0.0713], ["H", "4c", 0.1073, 0.25, 0.1419], ["H", "4c", 0.3823, 0.25, 0.4914], ["H", "4c", 0.493, 0.25, 0.868], ["N", "4c", 0.0202, 0.25, 0.5013], ["Br", "4c", 0.0089, 0.25, 0.8269], ["Br", "4c", 0.0936, 0.25, 0.3286]], "relaxed_in": "r²SCAN+rVV10", "starting_structure": "a measured one from the Crystallography Open Database"}, "ground_state": {"method": "r²SCAN+rVV10", "program": "our DFT code", "energy_above_hull_meV_per_atom": 321, "magnetic_order": "none"}, "notes_on_the_results": {"notes": ["What a shell has below the lowest energy that is counted, as in the 2s bands of N, O and F, is left out, so its count can be short. That limit may run through a band here, so the marks and centres of H 1s may depend on it."]}, "run_times": {"this_property": ["Our DFT code, r²SCAN+rVV10 single point with density of states (44 atoms, 48 k-points, 324-point k-mesh for the density of states): 61 s on 16 vCPUs (AMD EPYC)."]}}